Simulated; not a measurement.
{"formula": "AsOF", "space_group": "Cc", "property": "second-order optical susceptibility", "method": {"name": "r²SCAN perturbation theory to third order, for the electrons at low frequency with the ions held, on the structure from r²SCAN+rVV10", "program": "The DFT code, with our own scripts for the figures over directions", "known_error": "In our tests on 17 crystals with gaps over 1.5 eV in r²SCAN, a main entry was typically 15% from the one measured with infrared light and at worst 3 times it, in NaNO₂, and small entries were far rougher."}, "notes": ["The response has local fields but no excitons, and keeps r²SCAN's own gap, which is about 4.7 eV on its k-mesh, though a mesh can miss the band edges.", "d is half of χ⁽²⁾, in Voigt's notation with x along a, y along b and z normal to both. Symmetry, and Kleinman's at low frequency, gives the entries that aren't listed, and all change sign in the inverted crystal.", "A powder's d is Kurtz and Perry's root mean square over orientations, which ignores phase matching. The largest d is a size, without its sign.", "The remaining notes are on the crystal's structure and ground state.", "The gap in r²SCAN+rVV10 is typically 20 to 30% too narrow, by our tests."], "caution": "The crystal's structure or ground state is in some doubt; see the notes after the results.", "values": {"powder_d_pm_per_V": 0.95, "largest_d_with_pump_and_harmonic_polarised_alike_pm_per_V": 1.87, "light_polarised_for_that_d": "at θ = 83° from z and φ = 180° from x", "d_pm_per_V": {"d11": 1.85, "d32": -0.62, "d12": -0.57, "d13": 0.35, "d31": -0.14, "d33": -0.04}, "refractive_indices_for_light_polarised": {"along b": 1.657, "along a": 1.662, "along z": 1.84}, "miller_ratio_pm_per_V": 0.126}, "structure": {"cell": {"a": 4.548, "b": 9.196, "c": 4.556, "beta": 94}, "sites": [["As", "4a", 0, 0.1186, 0], ["O", "4a", 0.0351, 0.0651, 0.374], ["F", "4a", 0.1078, 0.3839, 0.4615]], "relaxed_in": "r²SCAN+rVV10", "starting_structure": "a calculated one from the Alexandria database"}, "ground_state": {"method": "r²SCAN+rVV10", "program": "dft", "energy_above_hull_meV_per_atom": 0, "magnetic_order": "none"}, "notes_on_the_results": {"notes": ["Miller's ratio is the powder's d over the cube of the mean linear susceptibility. The run bounds its own numerical error at 0.01 pm/V in an entry of d.", "The remaining notes are on the crystal's structure and ground state.", "Learned potentials relaxed some other structures of this formula and put them higher, and DFT didn't calculate them, so one may still be lower."]}, "run_times": {"this_property": ["r²SCAN DFPT Raman tensors and χ⁽²⁾ with their ground state (6 atoms, 4×4×4 k-mesh, 6×6×6 k-mesh for the density and further k-points of its own for the field's response): 30 s on 16 vCPUs (AMD EPYC)."]}}